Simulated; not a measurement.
{"formula": "PtAl2", "space_group": "Fm-3m", "property": "lattice thermal conductivity", "of": {"temperature_K": 300}, "method": {"name": "the phonons' Boltzmann equation with three-phonon, four-phonon and isotope scattering but none by electrons, and wave-like tunnelling between branches, on forces from r²SCAN", "program": "The DFT code, phono3py 4.13 and FourPhonon 1.3, with our own scripts for the force constants", "known_error": "In our test on six metals, against the lattice's part in published calculations that have the electrons' scattering, three came within 15% and three were about 2 to 4 times too high, and four carbides and nitrides that we checked for their high values were 4 to 9 times too high."}, "notes": ["The conductivity is a mean over directions, for the perfect lattice as it is at 0 K, whether or not that survives to this temperature.", "The force constants were fitted to the forces in 70 randomly displaced supercells, without the long-range forces of Born charges, which need a gap.", "In r²SCAN the crystal has no gap, or one of under 0.1 eV. Heat that electrons carry, which is most of a good metal's, is left out, and so is their scattering of phonons. In our test, InAs, InSb and black phosphorus, whose calculated gaps are under 0.1 eV, came within 13% of their measured conductivities. Cu, TiC and θ-TaN came within 15% of the lattice's part in published calculations that have that scattering, but W was 4 times as high. Al was about 2 to 3.5 times as high as published even without it.", "The strongest bonds set the cubic forces' share, which says little of a loosely held atom.", "The carriers' medians are weighted by the heat that each mode carries, and that of the free path needn't be the product of the other two. These medians follow whichever modes still carry the heat, so more scattering can raise them.", "Branches are counted from the lowest at each wavevector.", "The phonons' mesh has 4,913 wavevectors, and a listed mode's share of the heat is that of all its equivalent wavevectors together. The modes nearest Γ also stand for the longer waves that the mesh misses, so their shares, and those of the lowest frequencies, depend on the mesh. The four-phonon rates are sampled at random, so the lifetime and share of a mode that is scattered mostly that way can be far off.", "Tunnelling between branches is in the conductivity, and is left out of the shares of the heat and of the medians. Tunnelling isn't calculated again for any figure in grains, with one isotope or without four-phonon scattering.", "The grains' walls are taken to scatter every phonon.", "The heat capacity and the diffusivity too are the vibrations' alone.", "The supercells' electrons are smeared by 0.2 eV, which weakens any anomaly that comes from the Fermi surface.", "Wavevectors q are in the reciprocal axes of the conventional cell.", "The values leave out spin–orbit coupling."], "caution": "Some of these results are doubtful; see the notes after them.", "structure": {"cell": {"a": 5.904}, "sites": [["Pt", "4a", 0, 0, 0], ["Al", "8c", 0.25, 0.25, 0.25]], "relaxed_in": "r²SCAN", "starting_structure": "a measured one from the Crystallography Open Database"}, "values": {"conductivity_W_per_m_K": 23, "isotopically_pure_conductivity_W_per_m_K": 23, "conductivity_in_100_nm_grains_W_per_m_K": 13, "lattice_thermal_diffusivity_mm2_per_s": 10, "isochoric_heat_capacity_MJ_per_m3_K": 2.19, "heat_carriers": {"median_free_path_nm": 57, "median_speed_km_per_s": 2.0, "median_lifetime_ps": 27, "percent_of_heat_capacity_that_carries_half_the_heat": 4.9}, "frequency_below_which_heat_is_carried_cm-1": {"50%": 78, "90%": 255}, "percent_of_heat_by_frequency_cm-1": {"0 to 50": 25, "50 to 100": 52, "100 to 150": 10, "150 to 200": 0, "200 to 250": 3, "250 to 300": 10, "over 300": 1}, "percent_of_heat_by_branch": {"1": 21, "2": 33, "3": 32, "4": 1, "5": 2, "6": 4, "7 to 9": 7}, "modes_that_carry_the_most_heat": [{"branch": 3, "at": "q = (1/17, 1/17, 1/17)", "equivalent_wavevectors": 8, "frequency_cm-1": 29, "speed_km_per_s": 5.0, "lifetime_ps": 220, "percent_of_heat": 5.7}, {"branch": 3, "at": "q = (2/17, 0, 0)", "equivalent_wavevectors": 6, "frequency_cm-1": 32, "speed_km_per_s": 4.6, "lifetime_ps": 220, "percent_of_heat": 3.4}, {"branch": 3, "at": "q = (3/17, 1/17, 1/17)", "equivalent_wavevectors": 24, "frequency_cm-1": 53, "speed_km_per_s": 4.3, "lifetime_ps": 56, "percent_of_heat": 2.4}, {"branch": 3, "at": "q = (2/17, 2/17, 0)", "equivalent_wavevectors": 12, "frequency_cm-1": 46, "speed_km_per_s": 4.6, "lifetime_ps": 80, "percent_of_heat": 2.1}, {"branch": 3, "at": "q = (3/17, 3/17, 1/17)", "equivalent_wavevectors": 24, "frequency_cm-1": 68, "speed_km_per_s": 3.9, "lifetime_ps": 50, "percent_of_heat": 1.6}, {"branch": 3, "at": "q = (4/17, 2/17, 0)", "equivalent_wavevectors": 24, "frequency_cm-1": 69, "speed_km_per_s": 3.9, "lifetime_ps": 52, "percent_of_heat": 1.6}, {"branch": 3, "at": "q = (5/17, 1/17, 1/17)", "equivalent_wavevectors": 24, "frequency_cm-1": 76, "speed_km_per_s": 3.5, "lifetime_ps": 65, "percent_of_heat": 1.6}, {"branch": 3, "at": "q = (4/17, 2/17, 2/17)", "equivalent_wavevectors": 24, "frequency_cm-1": 75, "speed_km_per_s": 3.6, "lifetime_ps": 53, "percent_of_heat": 1.4}], "heat_capacity_weighted_anharmonic_linewidth_percent_of_frequency": 0.65, "cubic_forces_at_classical_thermal_displacements_percent_of_harmonic": 21, "four_phonon_percent_of_heat_carrying_phonons_scattering": 16, "tunnelling_percent_of_conductivity": 1}, "ground_state": {"method": "r²SCAN", "program": "dft", "energy_above_hull_meV_per_atom": 0, "magnetic_order": "none"}, "notes_on_the_results": {"notes": ["Its phonons live so long that scattering by electrons, which is left out, may well dominate. So the conductivity may be several times too high, and fall too fast with temperature.", "The conductivity would be 23% higher without four-phonon scattering, and 4% lower in the relaxation-time approximation.", "Our own correction for the longest sound waves, which phono3py's mesh samples poorly, gives 6% of the conductivity.", "A separate calculation of its harmonic spectrum, by frozen waves, found no imaginary mode at its own wavevectors."]}, "run_times": {"this_property": ["Drawing of randomly displaced supercells: 1 s on 4 vCPUs (AMD EPYC).", "r²SCAN single point, 74 runs: from 5 s (18 atoms, 60 k-points) to 28 s (30 atoms, 48 k-points) on 16 vCPUs, summing to 13 min.", "phono3py and FourPhonon, phonon Boltzmann transport with three-phonon scattering and randomly sampled four-phonon processes, after a fit of force constants to given forces (3 atoms, 4,913 three-phonon q-points): 76 s on 16 vCPUs (Intel Xeon).", "Together these used 3.9 vCPU-hours."]}}